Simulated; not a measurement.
{"material": "Pnma MoGe₂(100) on Fm-3m NiSi₂(111)", "family": "joints between two conductors", "design": {"substrate": "NiSi2", "film": "MoGe2", "fit": 1}, "method": "One abrupt interface between two stoichiometric slabs in vacuum, at 0 K, with the film strained to the substrate. Indices are on the axes of each space group's standard setting. Each crystal was relaxed beforehand in r²SCAN+rVV10 in VASP. The learned potential PET-MAD ranked its faces and endings, and with D3 chose the arrangement, and but for magnetic metals and some other magnets set the film's thinning and inner displacements and each slab's far face, which DFT holds as they are. r²SCAN+rVV10 in our DFT code (PAW, 480 eV, dipole correction) relaxed up to 6 Å on each side of the interface, and the same atoms of each slab alone, for up to three pairs of endings. The values are those of the pair with the highest work of separation less the cost of its two cuts, which is the potential's less what the bare slabs gain in DFT.", "check_against_measurements": {"summary": "The works were compared with published values for 30 pairs. The 6 pairs of solid elements, whose values rest on estimated surface energies, were 0.27 J/m² off (root mean square), but the 24 of a metal on a carbide, nitride or boride, mostly measured as liquid drops and then raised by 28% (the median by which the solid metals' calculated surface energies exceed their liquids' measured surface tensions), were 1.3 J/m² too high on average, and their differences hardly beat predicting none (1.15 against 1.26 J/m²). The work functions of 41 faces, nearly all of elements, were 0.31 eV off, and 0.11 eV too low on average. Works between other compounds, and the distance, are unchecked. About a fifth of the library was added after this comparison: most of its magnets, ordered alloys and semimetals, every crystal of over 24 atoms, and those with Pr, Nd or a noble gas.", "properties": {"work of separation": {"bar": "missed, with an error in a change of 1.18 J/m², against a bar of 0.45 and 1.44 for predicting no change", "least_change_taken_as_resolved": "1.45 J/m²"}, "contact potential": {"bar": "missed, with an error in a change of 0.41 eV, against a bar of 0.30 and 0.82 for predicting no change", "least_change_taken_as_resolved": "0.45 eV"}}}, "warnings": ["Nothing tests how far the two crystals would react in time, or whether this interface could be grown. Other faces, endings or oxygen contents can give very different values."], "substrate": {"formula": "NiSi2", "space_group": "Fm-3m", "lattice_lengths_A": [5.375, 5.375, 5.375], "face": "(111)", "cells_in_the_ending": 1, "outer_planes_before_relaxing": "Si, Ni at 0.8 Å, Si at 1.6 Å", "on_the_relaxed_bare_face": "each element's outermost atom lies at a depth of 0.0 Å for Si and 0.7 Å for Ni", "bare_work_function_eV": 4.66}, "film": {"formula": "MoGe2", "space_group": "Pnma", "lattice_lengths_A": [6.334, 3.451, 8.56], "face": "(100)", "cells_in_the_ending": 1, "outer_planes_before_relaxing": "Ge, Ge at 0.5 Å, Mo₂ at 1.2 Å, Ge at 1.9 Å", "on_the_relaxed_bare_face": "each element's outermost atom lies at a depth of 0.0 Å for Ge and 1.2 Å for Mo", "note": "The lattice lengths are the unstrained crystal's, and the bare levels the strained film's.", "bare_work_function_eV": 4.95}, "fit": "4 cells of MoGe₂(100) on 9 of NiSi₂(111), with [010] along [1-21], in 112.6 Å² and 204 atoms; the film is strained by −0.1% and −4.6% in the plane and +2.3% along its normal", "values": {"work_of_separation_J_per_m2": 2.35, "shortest_distance_across_A": 2.33, "contact_potential_eV": 0.29}, "standard_errors": {}, "definitions": {"work_of_separation_J_per_m2": "The energy to part the interface into two relaxed slabs, with the film still strained.", "shortest_distance_across_A": "The shortest distance between an atom of the substrate and one of the film.", "contact_potential_eV": "The film's work function less the substrate's, on the bare faces that join."}, "search": ["the learned potential PET-MAD, with D3's dispersion, relaxed 32 placings, and has a work of separation of 2.52 J/m² for this one", "NiSi₂ ends, before relaxing and in one cell of its face, in Si, Ni at 0.8 Å, Si at 1.6 Å", "MoGe₂ ends, before relaxing and in one cell of its face, in Ge, Ge at 0.5 Å, Mo₂ at 1.2 Å, Ge at 1.9 Å"], "other_endings": [], "bonding": "shortest distance across 2.33 Å (Ge–Si, the film's atom first); contacts within 1.17 times their covalent radii and 0.7 Å of both atoms' shortest: Ge–Si 9.8 per nm² at 2.33–2.70 Å, Ge–Ni 5.3 per nm² at 2.38–2.51 Å, Mo–Si 9.8 per nm² at 2.46–2.89 Å, Mo–Ni 0.9 per nm² at 3.15 Å", "structure": {"cell_A": [[0.0, 6.582, 0.0], [-17.102, -3.291, 0.0], [0.0, 0.0, 38.4]], "symbols": "Si Ni Si Si Ni Si Si Ni Si Si Ni Si Si Ni Si Si Ni Si Si Ni Si Si Ni Si Si Ni Si Si Ni Si Si Ni Si Si Ni Si Si Ni Si Si Ni Si Si Ni Si Si Ni Si Si Ni Si Si Ni Si Si Ni Si Si Ni Si Si Ni Si Si Ni Si Si Ni Si Si Ni Si Si Ni Si Si Ni Si Si Ni Si Si Ni Si Si Ni Si Si Ni Si Si Ni Si Si Ni Si Si Ni Si Si Ni Si Si Ni Si Si Ni Si Ge Ge Mo Mo Ge Ge Ge Ge Mo Mo Ge Ge Ge Ge Mo Mo Ge Ge Ge Ge Mo Mo Ge Ge Ge Ge Mo Mo Ge Ge Ge Ge Mo Mo Ge Ge Ge Ge Mo Mo Ge Ge Ge Ge Mo Mo Ge Ge Ge Ge Mo Mo Ge Ge Ge Ge Mo Mo Ge Ge Ge Ge Mo Mo Ge Ge Ge Ge Mo Mo Ge Ge Ge Ge Mo Mo Ge Ge Ge Ge Mo Mo Ge Ge Ge Ge Mo Mo Ge Ge Ge Ge Mo Mo Ge Ge", "substrate_atoms": 108, "positions_from_the_learned_potential_A": [[-15.2, 2.2, 7.16], [-15.21, 0.0, 7.92], [-13.3, 1.1, 8.64], [-15.2, 0.0, 10.21], [-13.3, 1.1, 11.01], [-15.2, 2.2, 11.76], [-13.31, 1.08, 13.31], [-15.19, 2.2, 14.06], [-15.2, -0.02, 14.8], [-15.11, 2.12, 16.4], [-15.17, -0.1, 17.0], [-12.37, 1.49, 18.6], [-11.4, 2.2, 7.16], [-11.4, 0.0, 7.92], [-9.5, 1.1, 8.64], [-11.4, 0.0, 10.21], [-9.5, 1.1, 11.01], [-11.4, 2.2, 11.76], [-9.52, 1.12, 13.31], [-11.43, 2.19, 14.1], [-11.44, -0.02, 14.9], [-11.42, 2.22, 16.4], [-11.4, -0.03, 17.2], [-9.46, 1.13, 17.6], [-13.3, -1.09, 7.16], [-13.3, 3.3, 7.92], [-11.4, -2.19, 8.64], [-13.3, 3.29, 10.21], [-11.4, -2.19, 11.01], [-13.3, -1.1, 11.76], [-11.42, 4.38, 13.3], [-13.3, -1.13, 14.08], [-13.32, 3.3, 14.95], [-13.27, -1.16, 16.5], [-13.33, 3.22, 17.32], [-11.46, -2.14, 18.29], [-7.6, 2.2, 7.16], [-7.6, 0.0, 7.92], [-5.7, 1.1, 8.64], [-7.6, 0.0, 10.21], [-5.7, 1.1, 11.01], [-7.6, 2.2, 11.76], [-5.67, 1.11, 13.31], [-7.59, 2.24, 14.05], [-7.6, 0.01, 14.66], [-7.58, 2.3, 16.35], [-7.62, 0.05, 16.82], [-5.94, 1.18, 17.85], [-9.5, -1.09, 7.16], [-9.5, 3.3, 7.92], [-7.6, 4.39, 8.64], [-9.5, 3.29, 10.21], [-7.6, 4.39, 11.01], [-9.5, -1.1, 11.76], [-7.59, 4.42, 13.29], [-9.54, -1.08, 14.03], [-9.51, 3.32, 14.81], [-9.52, -1.09, 16.35], [-9.51, 3.37, 17.1], [-7.56, 4.55, 17.94], [-3.8, 2.2, 7.16], [-3.8, 0.0, 7.92], [-1.9, 1.1, 8.64], [-3.8, 0.0, 10.21], [-1.9, 1.1, 11.01], [-3.8, 2.2, 11.76], [-1.9, 1.08, 13.32], [-3.77, 2.18, 14.13], [-3.79, -0.01, 14.99], [-3.79, 2.21, 16.47], [-3.93, -0.02, 17.36], [-2.76, 1.48, 18.61], [-5.7, -1.09, 7.16], [-5.7, 3.3, 7.92], [-3.8, 4.39, 8.64], [-5.7, 3.29, 10.21], [-3.8, 4.39, 11.01], [-5.7, -1.1, 11.76], [-3.78, 4.37, 13.32], [-5.66, -1.08, 14.05], [-5.67, 3.33, 14.84], [-5.72, -1.08, 16.38], [-5.64, 3.37, 17.12], [-3.68, 4.4, 18.31], [-0.0, 2.2, 7.16], [-0.0, 0.0, 7.92], [-15.2, -2.19, 8.64], [-0.0, 0.0, 10.21], [-15.2, -2.19, 11.01], [-0.0, 2.2, 11.76], [-15.21, -2.2, 13.31], [-0.01, 2.2, 14.06], [-17.1, 3.28, 14.8], [-0.02, 2.12, 16.4], [-17.08, 3.2, 17.0], [-15.34, -2.15, 17.94], [-1.9, 5.49, 7.16], [-1.9, 3.3, 7.92], [-0.0, 4.39, 8.64], [-1.9, 3.29, 10.21], [-0.0, 4.39, 11.01], [-1.9, 5.49, 11.76], [-0.01, 4.39, 13.32], [-1.92, 5.46, 14.12], [-1.88, 3.29, 14.98], [-1.95, 5.46, 16.54], [-1.81, 3.23, 17.33], [-16.83, 1.15, 17.91], [-2.73, 1.39, 31.24], [-6.47, 1.39, 30.96], [-8.86, 1.39, 30.03], [-4.61, -0.25, 30.12], [-2.17, -0.26, 29.4], [-7.15, -0.26, 28.95], [-4.95, 1.39, 28.16], [-9.95, 1.39, 27.67], [-7.51, 1.39, 26.89], [-3.24, -0.25, 26.92], [-5.68, -0.25, 26.17], [-9.21, -0.26, 25.72], [-2.92, 1.4, 24.93], [-6.45, 1.4, 24.47], [-8.9, 1.39, 23.71], [-4.61, -0.25, 23.73], [-2.19, -0.27, 23.0], [-7.17, -0.24, 22.55], [-4.89, 1.4, 21.69], [-9.97, 1.39, 21.28], [-7.44, 1.43, 20.61], [-3.2, -0.24, 20.38], [-5.7, -0.27, 19.79], [-9.11, -0.19, 19.52], [-11.28, -1.9, 31.24], [-15.02, -1.9, 30.96], [-0.3, 1.39, 30.03], [-13.16, 3.04, 30.12], [-10.72, 3.04, 29.4], [-15.7, 3.04, 28.95], [-13.5, -1.9, 28.16], [-1.4, 1.39, 27.67], [-16.06, -1.9, 26.89], [-11.79, 3.04, 26.92], [-14.23, 3.04, 26.17], [-0.66, 6.32, 25.72], [-11.47, -1.89, 24.93], [-14.99, -1.9, 24.45], [-0.34, 1.39, 23.71], [-13.16, 3.04, 23.7], [-10.74, 3.04, 22.98], [-15.72, 3.05, 22.51], [-13.48, -1.87, 21.61], [-1.39, 1.35, 21.34], [-16.03, -1.89, 20.51], [-11.78, 3.05, 20.5], [-14.26, 2.96, 19.65], [-0.63, 6.45, 19.3], [-2.73, 4.69, 31.24], [-6.47, 4.68, 30.96], [-8.86, 4.68, 30.03], [-4.61, 3.04, 30.12], [-2.17, 3.04, 29.4], [-7.15, 3.04, 28.95], [-4.95, 4.68, 28.16], [-9.95, -1.9, 27.67], [-7.51, 4.68, 26.89], [-3.24, 3.04, 26.92], [-5.68, 3.04, 26.17], [-9.21, 3.03, 25.72], [-2.92, 4.69, 24.93], [-6.45, 4.68, 24.47], [-8.89, 4.69, 23.69], [-4.6, 3.04, 23.72], [-2.17, 3.06, 22.98], [-7.17, 3.04, 22.54], [-4.92, 4.67, 21.72], [-9.96, -1.89, 21.26], [-7.49, 4.68, 20.52], [-3.23, 3.05, 20.52], [-5.7, 3.07, 19.57], [-9.24, 3.0, 19.43], [-11.28, 1.39, 31.24], [-15.02, 1.39, 30.96], [-0.3, 4.68, 30.03], [-13.16, -0.25, 30.12], [-10.72, -0.26, 29.4], [-15.7, -0.26, 28.95], [-13.5, 1.39, 28.16], [-1.4, 4.68, 27.67], [-16.06, 1.39, 26.89], [-11.79, -0.25, 26.92], [-14.23, -0.25, 26.17], [-0.66, 3.03, 25.72], [-11.47, 1.4, 24.93], [-14.99, 1.4, 24.46], [-0.34, 4.69, 23.69], [-13.16, -0.25, 23.71], [-10.75, -0.25, 22.97], [-15.72, -0.25, 22.5], [-13.49, 1.36, 21.69], [-1.42, 4.72, 21.22], [-16.08, 1.39, 20.53], [-11.78, -0.26, 20.32], [-14.37, -0.13, 19.37], [-0.72, 2.95, 19.52]], "relaxed_positions_A": [[-15.2, 2.2, 7.16], [-15.21, 0.0, 7.92], [-13.3, 1.1, 8.64], [-15.2, 0.0, 10.21], [-13.3, 1.1, 11.01], [-15.2, 2.2, 11.76], [-13.31, 1.07, 13.33], [-15.19, 2.2, 14.06], [-15.2, -0.01, 14.81], [-15.11, 2.14, 16.42], [-15.18, -0.1, 17.01], [-12.4, 1.46, 18.62], [-11.4, 2.2, 7.16], [-11.4, 0.0, 7.92], [-9.5, 1.1, 8.64], [-11.4, 0.0, 10.21], [-9.5, 1.1, 11.01], [-11.4, 2.2, 11.76], [-9.53, 1.11, 13.32], [-11.43, 2.18, 14.12], [-11.45, -0.03, 14.9], [-11.44, 2.22, 16.44], [-11.38, -0.02, 17.18], [-9.45, 1.1, 17.6], [-13.3, -1.09, 7.16], [-13.3, 3.3, 7.92], [-11.4, -2.19, 8.64], [-13.3, 3.29, 10.21], [-11.4, -2.19, 11.01], [-13.3, -1.1, 11.76], [-11.43, 4.36, 13.3], [-13.3, -1.15, 14.08], [-13.32, 3.29, 14.98], [-13.27, -1.15, 16.51], [-13.32, 3.24, 17.37], [-11.48, -2.1, 18.28], [-7.6, 2.2, 7.16], [-7.6, 0.0, 7.92], [-5.7, 1.1, 8.64], [-7.6, 0.0, 10.21], [-5.7, 1.1, 11.01], [-7.6, 2.2, 11.76], [-5.66, 1.11, 13.32], [-7.59, 2.24, 14.04], [-7.6, 0.0, 14.65], [-7.59, 2.32, 16.36], [-7.62, 0.07, 16.81], [-5.95, 1.2, 17.83], [-9.5, -1.09, 7.16], [-9.5, 3.3, 7.92], [-7.6, 4.39, 8.64], [-9.5, 3.29, 10.21], [-7.6, 4.39, 11.01], [-9.5, -1.1, 11.76], [-7.6, 4.41, 13.3], [-9.54, -1.1, 14.03], [-9.52, 3.31, 14.83], [-9.52, -1.1, 16.36], [-9.5, 3.35, 17.12], [-7.57, 4.57, 17.92], [-3.8, 2.2, 7.16], [-3.8, 0.0, 7.92], [-1.9, 1.1, 8.64], [-3.8, 0.0, 10.21], [-1.9, 1.1, 11.01], [-3.8, 2.2, 11.76], [-1.9, 1.07, 13.34], [-3.76, 2.17, 14.16], [-3.79, -0.01, 15.0], [-3.79, 2.22, 16.5], [-3.95, 0.0, 17.36], [-2.76, 1.45, 18.63], [-5.7, -1.09, 7.16], [-5.7, 3.3, 7.92], [-3.8, 4.39, 8.64], [-5.7, 3.29, 10.21], [-3.8, 4.39, 11.01], [-5.7, -1.1, 11.76], [-3.78, 4.36, 13.32], [-5.66, -1.09, 14.04], [-5.67, 3.32, 14.85], [-5.72, -1.06, 16.38], [-5.67, 3.38, 17.12], [-3.7, 4.46, 18.31], [-0.0, 2.2, 7.16], [-0.0, 0.0, 7.92], [-15.2, -2.19, 8.64], [-0.0, 0.0, 10.21], [-15.2, -2.19, 11.01], [-0.0, 2.2, 11.76], [-15.22, -2.2, 13.32], [-0.03, 2.2, 14.07], [-17.11, 3.28, 14.82], [-0.05, 2.14, 16.44], [-17.1, 3.21, 17.03], [-15.36, -2.14, 17.97], [-1.9, 5.49, 7.16], [-1.9, 3.3, 7.92], [-0.0, 4.39, 8.64], [-1.9, 3.29, 10.21], [-0.0, 4.39, 11.01], [-1.9, 5.49, 11.76], [-0.01, 4.39, 13.33], [-1.93, 5.44, 14.14], [-1.89, 3.29, 15.03], [-1.97, 5.47, 16.57], [-1.87, 3.24, 17.45], [-16.81, 1.16, 17.93], [-2.72, 1.44, 31.27], [-6.45, 1.43, 30.99], [-8.84, 1.43, 30.05], [-4.6, -0.21, 30.15], [-2.16, -0.21, 29.42], [-7.14, -0.21, 28.98], [-4.94, 1.44, 28.19], [-9.94, 1.44, 27.7], [-7.5, 1.44, 26.92], [-3.23, -0.21, 26.95], [-5.66, -0.21, 26.2], [-9.2, -0.22, 25.75], [-2.9, 1.45, 24.96], [-6.42, 1.44, 24.48], [-8.88, 1.44, 23.72], [-4.59, -0.21, 23.73], [-2.15, -0.23, 23.03], [-7.14, -0.2, 22.57], [-4.89, 1.45, 21.69], [-9.99, 1.43, 21.28], [-7.42, 1.48, 20.64], [-3.19, -0.21, 20.41], [-5.69, -0.2, 19.78], [-9.11, -0.12, 19.56], [-11.27, -1.85, 31.27], [-15.01, -1.86, 30.99], [-0.29, 1.43, 30.05], [-13.15, 3.08, 30.15], [-10.71, 3.08, 29.42], [-15.69, 3.08, 28.98], [-13.49, -1.85, 28.19], [-1.39, 1.44, 27.7], [-16.05, -1.86, 26.92], [-11.78, 3.08, 26.95], [-14.21, 3.08, 26.2], [-0.65, 6.36, 25.75], [-11.46, -1.84, 24.96], [-14.96, -1.85, 24.47], [-0.31, 1.43, 23.73], [-13.14, 3.09, 23.71], [-10.71, 3.09, 23.0], [-15.68, 3.08, 22.55], [-13.49, -1.84, 21.61], [-1.39, 1.4, 21.35], [-16.01, -1.85, 20.56], [-11.78, 3.08, 20.48], [-14.29, 2.98, 19.67], [-0.58, 6.48, 19.35], [-2.72, 4.73, 31.27], [-6.45, 4.72, 30.99], [-8.84, 4.73, 30.05], [-4.6, 3.08, 30.15], [-2.16, 3.08, 29.42], [-7.14, 3.08, 28.98], [-4.94, 4.73, 28.19], [-9.94, -1.86, 27.7], [-7.5, 4.73, 26.92], [-3.23, 3.08, 26.95], [-5.66, 3.08, 26.2], [-9.2, 3.07, 25.75], [-2.9, 4.74, 24.96], [-6.41, 4.73, 24.48], [-8.87, 4.73, 23.71], [-4.58, 3.09, 23.73], [-2.15, 3.1, 23.0], [-7.14, 3.1, 22.56], [-4.92, 4.72, 21.71], [-9.97, -1.85, 21.23], [-7.47, 4.75, 20.5], [-3.21, 3.09, 20.48], [-5.68, 3.13, 19.58], [-9.2, 3.04, 19.46], [-11.27, 1.44, 31.27], [-15.01, 1.43, 30.99], [-0.29, 4.73, 30.05], [-13.15, -0.21, 30.15], [-10.71, -0.21, 29.42], [-15.69, -0.21, 28.98], [-13.49, 1.44, 28.19], [-1.39, 4.73, 27.7], [-16.05, 1.44, 26.92], [-11.78, -0.21, 26.95], [-14.21, -0.21, 26.2], [-0.65, 3.07, 25.75], [-11.46, 1.45, 24.96], [-14.96, 1.44, 24.48], [-0.31, 4.73, 23.72], [-13.14, -0.21, 23.72], [-10.72, -0.22, 22.99], [-15.69, -0.21, 22.54], [-13.5, 1.42, 21.7], [-1.42, 4.76, 21.23], [-16.07, 1.44, 20.58], [-11.81, -0.22, 20.34], [-14.42, -0.08, 19.39], [-0.66, 2.99, 19.57]], "largest_force_eV_per_A": 0.021}, "run_times": ["structure search with the learned potential PET-MAD and D3 (204 atoms): 379 s on 16 vCPUs (AMD EPYC).", "r²SCAN+rVV10 relaxation of a slab in our DFT code, 3 runs (96 to 204 atoms): 144 to 1,630 s each on 16 vCPUs (AMD EPYC, Intel Xeon).", "r²SCAN+rVV10 single point of a slab in our DFT code (204 atoms): 277 s on 60 vCPUs (Intel Xeon).", "r²SCAN+rVV10 single point of a slab in our DFT code, 2 runs (96 to 108 atoms): 98 to 187 s each on 16 vCPUs (AMD EPYC, Intel Xeon)."]}